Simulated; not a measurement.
{"film": "TiSi2", "face": "C49-TiSi₂(021)", "precursor": "Ti(CH3)2Cp2", "co_reactants": ["SiH2I2"], "abbreviations": {"CpH": "cyclopentadiene, C5H6", "Cp": "cyclopentadienyl, C5H5"}, "about": "A calculated cycle of thermal atomic layer deposition (ALD), in growth on one face of the film itself, so it says nothing of nucleation on another material. Its values are calculated, and use a measurement only where they say so. The precursor and the process may never have been tried, and volatility wasn't calculated. * marks an adsorbed species, (g) a gas and (s) a solid. Formulas show which atoms are joined, and no multiple bonds.", "caveat": "In rev-vdW-DF2's tests of this slab with Cl, CO and an adatom, a finer k-mesh than the energies' moved an energy of adsorption by up to 0.010 eV (0.7%), a wider cell (where the site was the same) by 0.01 eV (0.8%), and more held layers by 0.04 eV (3.3%), where the percentages are of those energies' mean size. By rev-vdW-DF2's static energies this ending would take up more Si even at the film's Si-poor limit, so a lone fragment here binds to a face that would probably be partly covered. The solid TiSi2 of a cycle's reactions is the usual form, against which this one's static energy is -0.015 eV an atom in rev-vdW-DF2. The film is taken to be this form of the crystal, though it may grow in another, or be amorphous.", "series": ["Thermal ALD on C49-TiSi₂(021) with SiH2I2, in which the metal's precursor changes", "Thermal ALD on C49-TiSi₂(021) from Ti(CH3)2Cp2, in which the co-reactant changes", "Thermal ALD from Ti(CH3)2Cp2 and SiH2I2, in which the film or its face changes"], "conditions": "Ti(CH3)2Cp2 at 10 Pa for 2 s, then SiH2I2 at 100 Pa for 10 s, each followed by 5 s in vacuum.", "method": {"slab": "The slab was cut from the crystal at rev-vdW-DF2's lattice (a = 3.537, b = 13.585, c = 3.572 Å), and is 8.6 Å thick, with its lowest 56% of atoms held and Si outermost. In rev-vdW-DF2 it had the lowest surface energy, by only 0.1%, of 34 endings of 9 low-index faces that aren't polar, each in its smallest cell, at chemical potentials midway between those of the film's equilibria with its two neighbouring solids.", "dft": "Plane-wave PAW DFT in our DFT code. Each adsorbed fragment and each step was calculated alone on a slab about 11 to 14 Å wide. Learned potentials proposed poses and paths, and rev-vdW-DF2 gave the structures and the adsorbates' harmonic vibrations. r²SCAN+rVV10, optB88-vdW and RPBE are single points on those. optB88-vdW is close kin to rev-vdW-DF2, so their agreement shows little. RPBE has no dispersion, and can leave a molecule unbound on those structures, which acts as a false barrier to its landing, so its kinetics means little for bulky precursors.", "network": "The steps were listed by rule: the loss of each ligand, the scissions of small fragments, chosen transfers of H and of ligands, and the ways to volatile products. A step outside that list may be faster. A metal complex or silane that any of our cycles doses is taken only in the pose in which it lands, even where a step makes it on the face. Some have a form that is lower by 0.2 to about 2 eV, so such a step can be far too slow. A larger ligand breaks down only by the one or two routes that a rough search with the learned potential PET-MAD found easiest, and takes H in one order. That choice matters: for one Ru precursor, adding other cycles' carbon fragments cut the growth 7 to 600 times, and the precursor's own deposition thousands of times.", "rates": "Harmonic transition-state theory, on the adsorbates' own modes less a saddle's lowest, with those under 50 cm⁻¹ raised to that, and ideal gases with their full entropy. There's no tunnelling, and equivalent paths count once. Diffusion and a molecule's landing in its adsorbed state are assumed to have no barrier. An atom joins or leaves a solid, with no barrier, as a bare adatom. On a flat face a lone one usually lies well above the solid, so the last ligand may leave more easily at a real step or island. A metal atom can also do so with one of the face's O, as at a kink, and in a further run with one halogen. Either can give etching, which may or may not be real. Where DFT's layers of a compound film's own elements, or of Al or Zn, gather into islands, atoms also pass straight between those and the solids, which can speed etching as well as growth, though a step's values are a lone adatom's. Other atoms first have to leave theirs.", "simulation": "Our own mean-field rate equations, with 15 sites a nm² and nothing fitted to measurements, ran from the clean face for up to 100 cycles. Residues can go on building up for thousands, so even a growth that isn't marked as still changing may later fall, or stop. By-products never return, one with a metal, Si or B but no C or H leaves no faster than its vapour pressure in that functional allows (where it isn't also a reactant, and the calculated solids and 100 Pa of O2 can make it up; RPBE's is often many powers of ten above the others', and can give false etching), and the face keeps its structure. In a cycle, residues stay on top and block the face, and a solid that their chemical potentials favour is only noted. The precursor was also run by itself, on the steps that all its cycles on this face share, and once more with its metal's carbides, nitrides, oxides and phosphides free to grow and one atomic layer of the film within reach. Any carbon of its own can also become graphite, with no barrier, in a third such run, and in no other. In those three its own O, and its N except on a nitride, are crowded as its other fragments are. No other solid has a surface of its own, so the model can miss the growth of an oxide that ends a real window. The cycles ended sooner only where they repeated exactly, or were very slow to integrate. Any others are marked as still changing if their deposit varied by over 5% plus 0.005 atoms a nm² in the last 30, unless they swing. A swing's mean can depend on the time steps. The metal and each calculated compound of the film's two elements can grow, with no barrier to nucleation or to mixing, though a bare metal atom reaches a compound only through its pure solid, and one atomic layer of the earlier film can react in each cycle, or in the whole of a reactant's run by itself. Many windows rest on that depth. Si or B that nothing takes up stays adsorbed, so its dose limits itself by assumption. Bare foreign adatoms that are under 1e-20 a site name no solid, unless the face also holds islands of them, or bare carbon chains. A gas whose solids weren't calculated is assumed to have another halide's vapour pressure: TiI3 takes TiBr3's and TiI4 takes TiBr4's. In rev-vdW-DF2 at 300 °C, 37 pairs of one metal's like chlorides, bromides and iodides, of which at least one was under 100 Pa, differed by a mean 0.8 powers of ten (6% of the free energy of vaporisation), and Mo's and Rh's fluorides by up to 4.", "crowding": "A fragment's binding weakens as in DFT's layers of it, or of one with the same two or more atoms other than H, and steeply beyond the densest, which a small cell can make too sharp for a large ligand. Any other, and NH3, is raised by the layer's spreading pressure times its van der Waals footprint, and if it's volatile by at most its binding. Any attraction in DFT's layers is left out, unless single atoms gather into islands. A gas with a calculated vapour pressure counts as volatile above 1e-4 Pa, a sharp switch that can itself start or stop the growth. Only this cycle's own layers lend their curves, so another cycle on this face may crowd the same fragment differently. A molecule that may lie on top of the layer takes almost no room, so one that evaporates slowly can pile up past a layer. A metal complex's saddle is raised as its reactants are, and any other by the mean of its two sides. There are no hydrogen bonds between unlike species, so NH3 and H2O are hindered too much. In 5678 of our rev-vdW-DF2 calculations of a fragment or a saddle in a layer of another, made after this rule was chosen, the mean rise was 0.52 eV, and 0.80 eV by this rule, whose mean error was 0.50 eV (77% of the rises' mean size). 40% of those layers were of O, CO, Cl or F, and 75% on pure metals. A full layer can jam, since a step's products need their whole size in it, which can give a false lack of growth. Growth can be very sensitive to those sizes: making one residue 7% smaller cut one cycle's a hundredfold, and giving fragments that differ only in H their own sizes, in place of one, moved some onsets by over 200 K, in several functionals alike. The model also assumes that H crowds only H, that bare metal atoms crowd only each other, that a co-reactant's own O, N, halogen, Si, B, Al or Zn species crowd only each other (but for O beside a halide or oxide precursor), and that all the rest crowd each other. In DFT's layers those groups do crowd each other. The assumption stands in for a real layer's defects and for reactions on top of it, so the groups' amounts can add up to more than a real face holds. One further run has a single group. Where a layer was calculated in two cells, and its lone fragment binds more strongly in the wider one than in the narrower, that gain is left out, as is any smaller repulsion."}, "checks_against_measurements": ["This model missed our pass mark against published processes (70% of each outcome right, and temperatures within 50 K, better than guessing their median and 75% in order). So did an earlier version, whose cases guided its changes. It ran at its own doses, on flat faces, and is fitted to no case, but wasn't built blind to any. Growth counted, self-limited or not, at any temperature that the paper tried, unless one foreign solid stayed favoured. The figures are rev-vdW-DF2's. Its new cases are too few for a pass. Of 6 processes that grew the metal, it grew it in 3, but all of those are just old cases with one more dose. In 6 that grew an oxide or a nitride, it grew no metal, but nothing else either. For 7 precursors, its temperatures of decomposition were a mean 219 K from the published ones (42% of the absolute temperature; +162 K with its sign), or 120 K (23%; +40 K) if their carbon can become graphite, against 85 K for guessing their median. Many of the published ones are only upper bounds, and one is disputed. On the old cases, which are no test of the changes, it grew the metal in 19 of the 24 that did (RPBE in 4, and rev-vdW-DF2 in 2 if every adsorbate crowds every other), and wrongly in 3 of the 11 that didn't. It was off by 78 K (16%; +58 K) in 18 lowest reported temperatures of growth, against 47 K for guessing, and by 267 K (50%; +255 K) in 8 of decomposition, or 126 K (24%; +37 K) with graphite, against 86 K. Temperatures outside 50 to 650 °C count as those ends, and without graphite 9 of the 15 precursors didn't decompose below 650 °C. Most of the processes that grew the metal burn the ligands of Ru, Rh or Ir, and none confirms the model's growth from a chloride, or of a silicide or an aluminide.", "The model also missed our pass mark on published processes for Co, Cu, Ni, Pt, W and four nitrides, with no silicide or aluminide among them. They were listed beforehand, but the model was then changed after runs on closely related cycles, and a few weren't calculated. In rev-vdW-DF2 it grew the metal in 13 of 15 that did (7 if every adsorbate crowds every other, and 4 in RPBE), though two of those were only a Cu precursor's own decomposition. The count stayed at 13 until more of nitrogen's steps were added, which made it 14, but that came after these results had been seen, so the gain is no test. It grew the metal in just 2 of 12 more that had been set aside as poorer tests. It grew a conducting nitride in 2 of 10 that did, and only from 450 °C. Of 28 that gave an oxide, another nitride or nothing, it wrongly grew the conductor in 11 (4 with that crowding), and nothing in 14. With O₂ or O₃ as the only co-reactant, all 12 processes of Co, Cu, Ni and W really gave oxides, but it gave the metal in 7. It was off by a mean 122 K (23% of the absolute temperature; +89 K with its sign) in 11 lowest reported temperatures of growth, most of all on the nitrides, against 79 K for guessing their median. In 11 temperatures of decomposition, many only bounds and none on Cu or Ni, it was off by 264 K (51%; +264 K), or 135 K (26%; +84 K) with graphite, against 66 K. Those figures count as 650 °C the 2 that didn't grow below that, and the 7 that didn't decompose (1 with graphite).", "Against the tabulated enthalpies of 26 whole reactions of 12 precursors (halides, carbonyls and RuO₄), for each molecule of precursor, the mean absolute error was 1.57 eV (47% of the mean size) in rev-vdW-DF2, 1.59 (47%) in r²SCAN+rVV10, 1.94 (57%) in optB88-vdW and 1.76 (52%) in RPBE. Every one was too far uphill in every method, so the methods' spread doesn't show this error. VASP repeated three of them in all but RPBE, and was a further 0.05 to 0.36 eV uphill (2% to 13% of the error). In rev-vdW-DF2, 93 differences between them of over 0.3 eV (5.1 on average) were 15% off, and 95% had the right sign. So rev-vdW-DF2 missed our pass mark (0.5 eV and 15%). For 3 that burn two precursors' ligands, the mean absolute error was 5.53 eV (8.9% of the mean size) in rev-vdW-DF2, 4.46 (7.1%) in r²SCAN+rVV10, 5.67 (9.1%) in optB88-vdW and 4.88 (7.8%) in RPBE. So rev-vdW-DF2 missed our pass mark (the same).", "Against 15 barriers of small molecules on Ru, Rh, Ir and NiAl, derived from measurements (three are those of functionals that match molecular beams, one of them RPBE), the mean absolute error was 0.41 eV (46% of the mean size) in rev-vdW-DF2, 0.50 (55%) in r²SCAN+rVV10, 0.35 (39%) in optB88-vdW and 0.16 (18%) in RPBE. On average rev-vdW-DF2 put the 7 from the gas 0.56 eV (77%) too low, the 5 splittings on the surface 0.29 eV (31%) too low and the 3 recombinations 0.28 eV (22%) too high. In rev-vdW-DF2, 29 differences between them of over 0.2 eV (0.87 on average) were 58% off, and 86% had the right sign. So rev-vdW-DF2 missed our pass mark (0.2 eV and 25%, with differences under 50% off and 85% right in sign). RPBE met it. Trends between faces are barely tested. No measured case had a halogen, a precursor or a large ligand, or was on Mo or a silicide.", "Against 9 binding energies of H, O and small molecules on Ru, Rh and Ir, derived from measurements, the mean absolute error was 0.33 eV (29% of the mean size) in rev-vdW-DF2, 0.49 (43%) in r²SCAN+rVV10, 0.33 (29%) in optB88-vdW and 0.29 (25%) in RPBE. In rev-vdW-DF2, all of them were too strong. RPBE's error is mostly that of NH₃ and two alkanes, which it binds too weakly or not at all. In rev-vdW-DF2, 7 differences between them of over 0.2 eV (0.61 on average) were 25% off, and 100% had the right sign. So rev-vdW-DF2 missed our pass mark (0.2 eV and 25%, with differences under 50% off and 85% right in sign). Trends between faces are barely tested. No measured case had a halogen, a precursor or a large ligand, or was on Mo or a compound."], "this_network": {"fragments": 104, "steps": {"with a saddle": 138, "with no saddle on their lowest proposed path": 3, "with an estimated top": 6, "dropped, since a fragment of theirs falls apart by itself": 1}, "layers": 13}, "how_steps_are_given": "Each functional's list is the reaction energy and the barrier (electronic, in eV), and log10 of the rate constant per second at 200, 300 and 400 °C. All are for the bare face, and count from reactants that lie apart, so crowding changes them. A rate is the constant times each reactant's coverage, and a landing's is for one site at its dose's pressure. The bonds and the prefactor are rev-vdW-DF2's, and the prefactor goes with the electronic barrier at 300 °C. The lists of fastest steps rank only scissions, chosen transfers and desorption, and not additions or most other reverse steps, which may be faster.", "cycle": {"simulation": "rev-vdW-DF2's at 400 °C", "outcome": "no growth of TiSi2, with solid C favoured", "route": "A closed route for one unit of film, which doesn't run at any useful rate. It's pieced together from the commonest steps in any of that simulation's cycles, with a preference for taking up a co-reactant and for ordinary by-products.", "net": {"reaction": "Ti(CH3)2Cp2(g) + 6 SiH2I2(g) → TiSi2(s) + 6 C2H4(g) + 4 SiI2(g) + 4 HI(g)", "electronic energy, and free energy at 200, 300 and 400 °C with each gas at 1 bar, in eV": {"rev-vdW-DF2": [8.25, 3.13, 2.07, 1.01], "r²SCAN+rVV10": [10.08, 4.96, 3.89, 2.84], "optB88-vdW": [8.62, 3.5, 2.43, 1.38], "RPBE": [6.9, 1.78, 0.72, -0.34]}, "agreement": "The functionals agree on the sign at 300 °C, where they differ by up to 3.17 eV, or 139% of its mean size.", "by_other_methods": {"about": "Enthalpy at 298 K, partly from measurement. The gases and the solid's free atoms are in each method, in Gaussians, with rev-vdW-DF2's vibrations. The atoms condense by their elements' measured enthalpies of sublimation (CRC Handbook, 2000), and a compound forms from its elements in rev-vdW-DF2. It has no spin–orbit coupling, whose lowering of a heavy atom would put deposition further downhill. No rate or simulation uses it. Against the tabulated enthalpies of 12 reductions of gaseous halides and oxides by H₂, the mean absolute error was 0.46 eV (20% of the mean size) in ωB97M-V, 0.55 (23%) in ωB97M(2) and 0.35 (15%) in CCSD(T). So ωB97M-V missed our pass mark (0.5 eV and 15%). On the 26 reactions by which the slabs' methods were checked, the mean absolute error was 0.72 eV (21% of the mean size) in ωB97M-V, 0.85 (25%) in ωB97M(2) and 0.32 (9.4%) in CCSD(T). On the 3 that burn ligands, the mean absolute error was 1.68 eV (2.7% of the mean size) in ωB97M-V, 1.68 (2.7%) in ωB97M(2) and 0.32 (2.1%) in CCSD(T) (on the 1 that gave a value). No scored case had Rh or Ir.", "enthalpy_at_25_°C_eV": {"CCSD(T)": 8.84, "ωB97M-V": 8.43, "ωB97M(2)": 9.12}}}, "doses": [{"dose": "Ti(CH3)2Cp2", "sum": "Ti(CH3)2Cp2(g) + 8 CHCC* + 2 Si* → TiSi2(s) + 6 C2H4(g) + 24 C*", "steps": [{"step": "Ti(CH3)2Cp2(g) → Ti(CH3)2Cp2*", "rev-vdW-DF2": [-1.26, 0.0, 3.7, 3.7, 3.7], "r²SCAN+rVV10": [-1.41, 0.0, 3.7, 3.7, 3.7], "optB88-vdW": [-1.31, 0.0, 3.7, 3.7, 3.7], "RPBE": [0.0, 0.0, -2.2, -2.0, -1.8]}, {"step": "Ti(CH3)2Cp2* → Ti(CH3)Cp2* + CH3*", "note": "Its top isn't a converged saddle, but is held where a learned potential's was.", "rev-vdW-DF2": [-0.61, 0.3, 8.4, 9.0, 9.4], "r²SCAN+rVV10": [-0.84, 0.33, 8.1, 8.7, 9.2], "optB88-vdW": [-0.54, 0.3, 8.4, 9.0, 9.4], "RPBE": [-0.62, 0.7, 4.2, 5.5, 6.5], "log10_prefactor": 11.7}, {"step": "Ti(CH3)Cp2* → TiCp2* + CH3*", "note": "Its lowest proposed path had no saddle. Any further barrier is the height of a pose on that path over the lowest one.", "rev-vdW-DF2": [-1.31, 0.0, 13.0, 13.1, 13.1], "r²SCAN+rVV10": [-1.25, 0.0, 13.0, 13.1, 13.1], "optB88-vdW": [-1.26, 0.0, 13.0, 13.1, 13.1], "RPBE": [-0.68, 0.04, 11.6, 11.7, 11.8], "log10_prefactor": 13.1}, {"step": "TiCp2* → Ti(cyclo[CCHCHCHCH])(Cp)* + H*", "rev-vdW-DF2": [-1.11, 0.25, 11.6, 11.9, 12.0], "r²SCAN+rVV10": [-1.15, 0.25, 11.6, 11.8, 12.0], "optB88-vdW": [-1.01, 0.3, 11.1, 11.4, 11.7], "RPBE": [-0.92, 0.35, 10.6, 11.0, 11.3], "bonds_at_the_saddle": "C–H 1.48 Å", "log10_prefactor": 14.1}, {"step": "Ti(cyclo[CCHCHCHCH])(Cp)* → Ti(Cp)* + cyclo[CCHCHCHCH]*", "rev-vdW-DF2": [0.23, 1.17, 1.3, 3.3, 4.8], "r²SCAN+rVV10": [0.23, 1.14, 1.6, 3.6, 5.0], "optB88-vdW": [0.37, 1.07, 2.2, 4.2, 5.5], "RPBE": [0.43, 1.12, 1.7, 3.7, 5.2], "bonds_at_the_saddle": "Ti–C 2.66 Å", "log10_prefactor": 13.6}, {"step": "Ti(Cp)* → Ti(cyclo[CCHCHCHCH])* + H*", "rev-vdW-DF2": [0.31, 2.03, -7.3, -3.8, -1.4], "r²SCAN+rVV10": [0.26, 2.1, -8.0, -4.4, -1.9], "optB88-vdW": [0.38, 2.15, -8.5, -4.8, -2.2], "RPBE": [0.7, 2.28, -10.0, -6.1, -3.3], "bonds_at_the_saddle": "C–H 1.65 Å", "log10_prefactor": 14.0}, {"step": "Ti(cyclo[CCHCHCHCH])* → Ti* + cyclo[CCHCHCHCH]*", "rev-vdW-DF2": [1.42, 2.31, -10.9, -6.7, -3.7], "r²SCAN+rVV10": [1.44, 2.4, -11.9, -7.4, -4.3], "optB88-vdW": [1.49, 2.24, -10.2, -6.1, -3.2], "RPBE": [1.65, 2.0, -7.6, -4.0, -1.4], "bonds_at_the_saddle": "Ti–C 3.13 Å", "log10_prefactor": 13.6}, {"step": "cyclo[CCHCHCHCH]* → cyclo[CCCHCHCH]* + H*", "times": "2", "rev-vdW-DF2": [-0.4, 0.26, 11.3, 11.6, 11.8], "r²SCAN+rVV10": [-0.45, 0.28, 11.0, 11.4, 11.7], "optB88-vdW": [-0.4, 0.26, 11.3, 11.6, 11.9], "RPBE": [-0.39, 0.07, 13.0, 13.1, 13.1], "bonds_at_the_saddle": "C–H 1.54 Å", "log10_prefactor": 13.9}, {"step": "cyclo[CCCHCHCH]* → CCHCHCHC*", "times": "2", "rev-vdW-DF2": [0.38, 1.5, -1.7, 1.1, 3.0], "r²SCAN+rVV10": [0.32, 1.6, -2.7, 0.2, 2.3], "optB88-vdW": [0.31, 1.4, -0.6, 2.0, 3.8], "RPBE": [0.23, 1.25, 1.0, 3.3, 4.9], "bonds_at_the_saddle": "C–C 1.97 Å", "log10_prefactor": 14.3}, {"step": "CCHCHCHC* → CHCHCHC* + C*", "times": "2", "rev-vdW-DF2": [-0.29, 1.02, 2.1, 4.0, 5.4], "r²SCAN+rVV10": [-0.24, 1.11, 1.2, 3.2, 4.7], "optB88-vdW": [-0.28, 0.94, 3.0, 4.7, 6.0], "RPBE": [0.06, 1.01, 2.2, 4.1, 5.4], "bonds_at_the_saddle": "C–C 2.16 Å", "log10_prefactor": 13.0}, {"step": "CHCHCHC* → CCHCHC* + H*", "times": "2", "rev-vdW-DF2": [0.05, 0.71, 7.0, 8.0, 8.8], "r²SCAN+rVV10": [-0.16, 0.75, 6.5, 7.7, 8.5], "optB88-vdW": [0.01, 0.76, 6.4, 7.5, 8.4], "RPBE": [-0.06, 0.76, 6.4, 7.6, 8.4], "bonds_at_the_saddle": "C–H 1.63 Å", "log10_prefactor": 14.3}, {"step": "CCHCHC* → CHCHC* + C*", "times": "2", "rev-vdW-DF2": [-0.46, 1.37, -1.1, 1.4, 3.2], "r²SCAN+rVV10": [-0.46, 1.48, -2.2, 0.5, 2.4], "optB88-vdW": [-0.51, 1.33, -0.6, 1.8, 3.5], "RPBE": [-0.29, 1.39, -1.3, 1.2, 3.0], "bonds_at_the_saddle": "C–C 2.14 Å", "log10_prefactor": 13.5}, {"step": "CHCHC* → CHCC* + H*", "times": "2", "rev-vdW-DF2": [0.44, 1.53, -1.4, 1.2, 3.0], "r²SCAN+rVV10": [0.39, 1.6, -2.2, 0.5, 2.4], "optB88-vdW": [0.44, 1.59, -2.0, 0.7, 2.6], "RPBE": [0.52, 1.63, -2.5, 0.3, 2.2], "bonds_at_the_saddle": "C–H 1.34 Å", "log10_prefactor": 14.6}, {"step": "CHCC* → C2* + CH*", "times": "10", "rev-vdW-DF2": [0.15, 1.49, -2.3, 0.4, 2.2], "r²SCAN+rVV10": [0.05, 1.68, -4.3, -1.3, 0.8], "optB88-vdW": [0.21, 1.51, -2.5, 0.2, 2.1], "RPBE": [0.09, 1.6, -3.4, -0.6, 1.4], "bonds_at_the_saddle": "C–C 2.12 Å", "log10_prefactor": 13.5}, {"step": "C2* → 2 C*", "times": "10", "rev-vdW-DF2": [-0.84, 0.88, 4.4, 6.0, 7.1], "r²SCAN+rVV10": [-0.97, 0.98, 3.3, 5.1, 6.4], "optB88-vdW": [-0.97, 0.83, 4.9, 6.4, 7.5], "RPBE": [-0.67, 1.02, 2.9, 4.7, 6.0], "bonds_at_the_saddle": "C–C 1.94 Å", "log10_prefactor": 13.7}, {"step": "CH3* → CH2* + H*", "times": "2", "rev-vdW-DF2": [0.42, 0.92, 4.4, 5.9, 6.9], "r²SCAN+rVV10": [0.42, 1.0, 3.5, 5.1, 6.3], "optB88-vdW": [0.41, 0.94, 4.1, 5.7, 6.7], "RPBE": [0.51, 1.01, 3.4, 5.1, 6.2], "bonds_at_the_saddle": "C–H 1.79 Å", "log10_prefactor": 13.9}, {"step": "CH* + H* → CH2*", "times": "10", "rev-vdW-DF2": [0.33, 1.09, 1.6, 3.6, 5.0], "r²SCAN+rVV10": [0.45, 1.29, -0.6, 1.8, 3.5], "optB88-vdW": [0.29, 1.11, 1.4, 3.4, 4.8], "RPBE": [0.23, 1.1, 1.4, 3.5, 4.9], "bonds_at_the_saddle": "C–H 1.64 Å", "log10_prefactor": 13.2}, {"step": "2 CH2* → C2H4*", "times": "6", "rev-vdW-DF2": [-0.01, 0.77, 4.3, 5.8, 6.8], "r²SCAN+rVV10": [0.0, 0.85, 3.4, 5.0, 6.2], "optB88-vdW": [0.05, 0.83, 3.7, 5.2, 6.3], "RPBE": [-0.1, 0.87, 3.2, 4.9, 6.0], "bonds_at_the_saddle": "C–C 2.15 Å", "log10_prefactor": 12.5}, {"step": "C2H4* → C2H4(g)", "times": "6", "rev-vdW-DF2": [1.18, 1.18, 4.8, 6.9, 8.3], "r²SCAN+rVV10": [1.41, 1.41, 2.4, 4.9, 6.6], "optB88-vdW": [1.13, 1.13, 5.4, 7.4, 8.7], "RPBE": [0.52, 0.52, 11.9, 12.7, 13.1], "log10_prefactor": 17.3}, {"step": "Ti* → Ti(s)", "reaction_energy_eV": {"rev-vdW-DF2": 0.47, "r²SCAN+rVV10": 0.6, "optB88-vdW": 0.43, "RPBE": 0.49}}, {"step": "1/2 Ti(s) + Si* → 1/2 TiSi2(s)", "times": "2", "reaction_energy_eV": {"rev-vdW-DF2": -0.81, "r²SCAN+rVV10": -0.82, "optB88-vdW": -0.71, "RPBE": -0.78}}]}, {"dose": "SiH2I2", "sum": "6 SiH2I2(g) + 24 C* → 4 SiI2(g) + 8 CHCC* + 4 HI(g) + 2 Si*", "steps": [{"step": "SiH2I2(g) → SiH2I2*", "times": "6", "rev-vdW-DF2": [-0.49, 0.0, 4.7, 4.6, 4.4], "r²SCAN+rVV10": [-0.49, 0.0, 4.7, 4.6, 4.4], "optB88-vdW": [-0.59, 0.0, 4.7, 4.6, 4.6], "RPBE": [0.23, 0.23, -2.1, -1.5, -1.0]}, {"step": "SiH2I2* → SiHI2* + H*", "times": "6", "note": "In DFT further bonds parted beyond its top.", "rev-vdW-DF2": [-1.32, 0.16, 10.9, 11.2, 11.3], "r²SCAN+rVV10": [-1.37, 0.19, 10.5, 10.8, 11.0], "optB88-vdW": [-1.08, 0.25, 9.9, 10.3, 10.6], "RPBE": [-0.43, 0.4, 8.4, 9.0, 9.5], "bonds_at_the_saddle": "Si–H 1.57 Å", "log10_prefactor": 12.5}, {"step": "SiHI2* → SiHI* + I*", "times": "6", "rev-vdW-DF2": [-0.5, 0.09, 11.4, 11.6, 11.7], "r²SCAN+rVV10": [-0.71, 0.06, 11.8, 11.9, 11.9], "optB88-vdW": [-0.54, 0.02, 12.2, 12.2, 12.3], "RPBE": [-0.98, 0.02, 12.2, 12.2, 12.2], "bonds_at_the_saddle": "Si–I 3.54 Å", "log10_prefactor": 12.4}, {"step": "SiHI* → SiI* + H*", "times": "6", "rev-vdW-DF2": [-0.48, 0.24, 11.2, 11.5, 11.8], "r²SCAN+rVV10": [-0.5, 0.36, 9.9, 10.5, 10.9], "optB88-vdW": [-0.37, 0.36, 9.9, 10.5, 10.9], "RPBE": [-0.46, 0.29, 10.7, 11.2, 11.5], "bonds_at_the_saddle": "Si–H 2.15 Å", "log10_prefactor": 13.7}, {"step": "SiI* → Si* + I*", "times": "2", "rev-vdW-DF2": [-0.3, 0.41, 8.1, 8.8, 9.4], "r²SCAN+rVV10": [-0.35, 0.48, 7.4, 8.2, 8.9], "optB88-vdW": [-0.33, 0.43, 7.8, 8.6, 9.2], "RPBE": [-0.04, 0.48, 7.3, 8.2, 8.8], "bonds_at_the_saddle": "Si–I 3.19 Å", "log10_prefactor": 12.4}, {"step": "SiI* + I* → SiI2*", "times": "4", "rev-vdW-DF2": [0.86, 0.86, 3.2, 4.8, 6.0], "r²SCAN+rVV10": [1.04, 1.04, 1.3, 3.2, 4.6], "optB88-vdW": [0.79, 0.79, 4.0, 5.5, 6.5], "RPBE": [0.97, 0.98, 2.0, 3.8, 5.1], "bonds_at_the_saddle": "Si–I 3.16 Å", "log10_prefactor": 12.4}, {"step": "SiI2* → SiI2(g)", "times": "4", "rev-vdW-DF2": [2.36, 2.36, -7.1, -2.9, 0.0], "r²SCAN+rVV10": [2.58, 2.58, -9.4, -4.8, -1.6], "optB88-vdW": [2.27, 2.27, -6.1, -2.1, 0.7], "RPBE": [1.3, 1.3, 4.2, 6.5, 8.0], "log10_prefactor": 17.9}, {"step": "H* + I* → HI*", "times": "4", "rev-vdW-DF2": [1.84, 1.86, -5.7, -2.2, 0.2], "r²SCAN+rVV10": [2.05, 2.08, -8.0, -4.1, -1.4], "optB88-vdW": [1.78, 1.8, -5.0, -1.7, 0.7], "RPBE": [1.52, 1.54, -2.2, 0.7, 2.7], "bonds_at_the_saddle": "I–H 1.65 Å", "log10_prefactor": 14.2}, {"step": "HI* → HI(g)", "times": "4", "rev-vdW-DF2": [0.26, 0.26, 11.8, 12.1, 12.3], "r²SCAN+rVV10": [0.26, 0.26, 11.9, 12.2, 12.4], "optB88-vdW": [0.3, 0.3, 11.3, 11.7, 12.0], "RPBE": [-0.07, 0.0, 13.0, 13.1, 13.1], "log10_prefactor": 14.4}, {"step": "2 C* → C2*", "times": "16", "rev-vdW-DF2": [0.84, 1.72, -5.1, -1.9, 0.3], "r²SCAN+rVV10": [0.97, 1.95, -7.5, -3.9, -1.4], "optB88-vdW": [0.97, 1.79, -5.8, -2.5, -0.2], "RPBE": [0.67, 1.69, -4.8, -1.6, 0.5], "bonds_at_the_saddle": "C–C 1.94 Å", "log10_prefactor": 13.2}, {"step": "C2* + H* → CHC*", "times": "8", "rev-vdW-DF2": [-0.37, 0.89, 4.1, 5.8, 6.9], "r²SCAN+rVV10": [-0.26, 1.03, 2.7, 4.5, 5.9], "optB88-vdW": [-0.4, 0.88, 4.2, 5.8, 6.9], "RPBE": [-0.35, 0.99, 3.0, 4.9, 6.1], "bonds_at_the_saddle": "C–H 1.50 Å", "log10_prefactor": 13.6}, {"step": "CHC* → CH* + C*", "times": "8", "rev-vdW-DF2": [-0.67, 0.79, 4.9, 6.3, 7.3], "r²SCAN+rVV10": [-0.9, 0.72, 5.7, 7.0, 7.9], "optB88-vdW": [-0.71, 0.8, 4.8, 6.2, 7.2], "RPBE": [-0.62, 0.78, 5.0, 6.4, 7.4], "bonds_at_the_saddle": "C–C 1.98 Å", "log10_prefactor": 13.3}, {"step": "C2* + CH* → CHCC*", "times": "8", "rev-vdW-DF2": [-0.15, 1.34, -1.1, 1.4, 3.2], "r²SCAN+rVV10": [-0.05, 1.63, -4.2, -1.2, 1.0], "optB88-vdW": [-0.21, 1.31, -0.7, 1.7, 3.4], "RPBE": [-0.09, 1.5, -2.8, 0.0, 1.9], "bonds_at_the_saddle": "C–C 2.12 Å", "log10_prefactor": 13.2}]}]}, "competing_reactions": {"fastest_steps_of_each_reactant_and_ligand": {"Ti(CH3)2Cp2*": [{"step": "Ti(CH3)2Cp2* → Ti(CH3)Cp2* + CH3*", "values": "as above"}, {"step": "Ti(CH3)2Cp2* → Ti(CH3)2Cp2(g)", "rev-vdW-DF2": [1.26, 1.26, 5.5, 7.7, 9.2], "r²SCAN+rVV10": [1.41, 1.41, 3.9, 6.3, 8.0], "optB88-vdW": [1.31, 1.31, 5.0, 7.3, 8.8], "RPBE": [0.0, 0.0, 13.0, 13.1, 13.1], "log10_prefactor": 18.8}, {"step": "Ti(CH3)2Cp2* → Ti(CH2)(CH3)Cp2* + H*", "rev-vdW-DF2": [-0.45, 1.24, 1.4, 3.4, 4.8], "r²SCAN+rVV10": [-0.49, 1.32, 0.5, 2.6, 4.2], "optB88-vdW": [-0.46, 1.29, 0.8, 2.9, 4.4], "RPBE": [-0.16, 1.49, -1.3, 1.1, 2.9], "bonds_at_the_saddle": "C–H 1.62 Å", "log10_prefactor": 14.3}], "SiH2I2*": [{"step": "SiH2I2* → SiH2I2(g)", "rev-vdW-DF2": [0.49, 0.49, 12.2, 12.9, 13.1], "r²SCAN+rVV10": [0.49, 0.49, 12.2, 12.9, 13.1], "optB88-vdW": [0.59, 0.59, 11.1, 12.0, 12.6], "RPBE": [-0.23, 0.0, 13.0, 13.1, 13.1], "log10_prefactor": 17.2}, {"step": "SiH2I2* → SiH2I* + I*", "note": "In DFT further bonds parted beyond its top.", "rev-vdW-DF2": [-1.62, 0.03, 12.1, 12.1, 12.1], "r²SCAN+rVV10": [-1.76, 0.05, 11.9, 11.9, 11.9], "optB88-vdW": [-1.47, 0.11, 11.2, 11.4, 11.5], "RPBE": [-1.18, 0.28, 9.5, 9.9, 10.3], "bonds_at_the_saddle": "I–Si 2.48 Å", "log10_prefactor": 12.4}, {"step": "SiH2I2* → SiHI2* + H*", "values": "as above"}], "CH3*": [{"step": "CH3* → CH2* + H*", "values": "as above"}, {"step": "CH3* → CH3(g)", "rev-vdW-DF2": [2.7, 2.7, -11.0, -6.2, -2.9], "r²SCAN+rVV10": [2.68, 2.68, -10.7, -6.0, -2.7], "optB88-vdW": [2.64, 2.64, -10.3, -5.7, -2.4], "RPBE": [2.16, 2.16, -5.2, -1.4, 1.2], "log10_prefactor": 17.6}], "(Cp)*": [{"step": "(Cp)* → cyclo[CCHCHCHCH]* + H*", "rev-vdW-DF2": [-0.24, 0.86, 5.6, 7.0, 7.9], "r²SCAN+rVV10": [-0.32, 0.94, 4.7, 6.2, 7.3], "optB88-vdW": [-0.09, 0.89, 5.3, 6.7, 7.7], "RPBE": [0.19, 0.8, 6.3, 7.5, 8.4], "bonds_at_the_saddle": "C–H 1.65 Å", "log10_prefactor": 14.5}, {"step": "(Cp)* → CHCHCHCHCH*", "rev-vdW-DF2": [-0.21, 0.87, 4.2, 5.6, 6.6], "r²SCAN+rVV10": [-0.2, 0.88, 4.1, 5.5, 6.5], "optB88-vdW": [-0.12, 0.97, 3.1, 4.7, 5.9], "RPBE": [0.16, 1.16, 1.1, 3.1, 4.4], "bonds_at_the_saddle": "C–C 2.21 Å", "log10_prefactor": 13.3}]}, "the_precursor_alone": {"about": "One dose and purge of the precursor on the clean face at 400 °C, in rev-vdW-DF2's simulation.", "gases_given_off_less_taken_up_per_nm2": {"H2(g)": 3.4, "Ti(CH3)2Cp2(g)": -0.66}, "left_on_each_nm2": {"Si*": 3.8, "C*": 2.3, "CHCC*": 0.72, "Ti(Cp)*": 0.49, "Ti(cyclo[CCHCHCHCH])*": 0.18, "C2*": 0.088}, "one_of_its_routes": "Ti(CH3)2Cp2(g) → Ti(Cp)* + CHCC* + 5 H2(g) + 4 C*", "steps": [{"step": "Ti(CH3)2Cp2(g) → Ti(CH3)2Cp2*", "values": "as above"}, {"step": "Ti(CH3)2Cp2* → Ti(CH3)Cp2* + CH3*", "values": "as above"}, {"step": "Ti(CH3)Cp2* → TiCp2* + CH3*", "values": "as above"}, {"step": "TiCp2* → Ti(cyclo[CCHCHCHCH])(Cp)* + H*", "values": "as above"}, {"step": "Ti(cyclo[CCHCHCHCH])(Cp)* → Ti(Cp)* + cyclo[CCHCHCHCH]*", "values": "as above"}, {"step": "cyclo[CCHCHCHCH]* → cyclo[CCCHCHCH]* + H*", "values": "as above"}, {"step": "cyclo[CCCHCHCH]* → CCHCHCHC*", "values": "as above"}, {"step": "CCHCHCHC* → CHCHCHC* + C*", "values": "as above"}, {"step": "CHCHCHC* → CCHCHC* + H*", "values": "as above"}, {"step": "CCHCHC* → CHCHC* + C*", "values": "as above"}, {"step": "CHCHC* → CHCC* + H*", "values": "as above"}, {"step": "CH3* → CH2* + H*", "times": "2", "values": "as above"}, {"step": "CH2* → CH* + H*", "times": "2", "rev-vdW-DF2": [-0.33, 0.75, 6.2, 7.3, 8.2], "r²SCAN+rVV10": [-0.45, 0.84, 5.2, 6.6, 7.5], "optB88-vdW": [-0.29, 0.82, 5.4, 6.8, 7.7], "RPBE": [-0.23, 0.87, 4.9, 6.3, 7.3], "bonds_at_the_saddle": "C–H 1.64 Å", "log10_prefactor": 14.0}, {"step": "CH* → C* + H*", "times": "2", "rev-vdW-DF2": [0.19, 1.5, -1.5, 1.1, 2.9], "r²SCAN+rVV10": [0.19, 1.67, -3.3, -0.5, 1.6], "optB88-vdW": [0.15, 1.51, -1.6, 1.0, 2.8], "RPBE": [0.3, 1.57, -2.3, 0.4, 2.3], "bonds_at_the_saddle": "C–H 1.61 Å", "log10_prefactor": 14.2}, {"step": "2 H* → H2*", "times": "5", "note": "Its top is the highest of several saddles.", "rev-vdW-DF2": [0.77, 0.95, 3.6, 5.5, 6.8], "r²SCAN+rVV10": [0.99, 1.16, 1.5, 3.7, 5.3], "optB88-vdW": [0.72, 0.92, 4.0, 5.9, 7.1], "RPBE": [0.57, 0.84, 4.9, 6.5, 7.7], "bonds_at_the_saddle": "H–H 0.77 Å", "log10_prefactor": 13.9}, {"step": "H2* → H2(g)", "times": "5", "rev-vdW-DF2": [0.05, 0.05, 11.1, 11.0, 11.0], "r²SCAN+rVV10": [0.04, 0.04, 11.2, 11.1, 11.0], "optB88-vdW": [0.06, 0.06, 11.0, 10.9, 10.9], "RPBE": [-0.01, 0.0, 11.7, 11.5, 11.4], "log10_prefactor": 11.5}]}, "by_thermodynamics": {"about": "Each reactant's most favourable overall reaction by itself or with the film, whatever its rate, among the calculated solids and this network's gases, by rev-vdW-DF2's free energy at 300 °C.", "Ti(CH3)2Cp2": {"reaction": "11/3 TiSi2(s) + Ti(CH3)2Cp2(g) → 22/3 SiC(s) + 14/3 TiC(s) + 8 H2(g)", "electronic energy, and free energy at 200, 300 and 400 °C with each gas at 1 bar, in eV": {"rev-vdW-DF2": [-6.19, -11.1, -11.76, -12.43], "r²SCAN+rVV10": [-6.89, -11.8, -12.46, -13.13], "optB88-vdW": [-7.34, -12.25, -12.91, -13.58], "RPBE": [-2.27, -7.18, -7.84, -8.51]}, "agreement": "The functionals agree on the sign at 300 °C, where they differ by up to 5.07 eV, or 45% of its mean size."}, "SiH2I2": {"reaction": "1/2 TiSi2(s) + SiH2I2(g) → 2 Si(s) + 1/2 TiI4(g) + H2(g)", "electronic energy, and free energy at 200, 300 and 400 °C with each gas at 1 bar, in eV": {"rev-vdW-DF2": [-0.34, -0.53, -0.57, -0.6], "r²SCAN+rVV10": [-0.32, -0.51, -0.55, -0.59], "optB88-vdW": [-0.55, -0.74, -0.78, -0.82], "RPBE": [-0.18, -0.37, -0.41, -0.44]}, "agreement": "The functionals agree on the sign at 300 °C, where they differ by up to 0.37 eV, or 64% of its mean size."}}, "decomposition_in_the_gas": {"method": "Single points in Gaussian bases in our DFT code, on PBE0-D3(BJ) structures, for the single steps that a search with the learned potential OrbMol-v2 found likeliest. Saddles have transition-state theory's rates, and bonds that break without one a ceiling, from rejoining at every collision. The rates are for 10 Pa of the vapour in 100 Pa of N2, and are forward ones alone, so less is lost where the products rejoin. Surfaces, chains and routes of several steps aren't counted, and can be far faster. Against 5 measured rates of silanes' and aluminium alkyls' eliminations at high pressure, the rates were off by a mean factor of 18.1 in ωB97M-V, 19.8 in PBE0-D3(BJ) and 86.0 in r²SCAN-D4. As free-energy barriers, in ωB97M-V, 8 differences between them of over 0.2 eV (0.68 on average) were 29% off, and 100% had the right sign. So ωB97M-V missed our pass mark (tenfold, with differences under 50% off and 85% right in sign). No transition metal's rate was checked, nor the slowing at low pressure. These rates aren't in the simulation.", "Ti(CH3)2Cp2": {"fastest_at_400_°C": "Ti(CH3)2Cp2 → Ti(CH3)Cp2 + CH3", "log10 of a ceiling on the calculated channels' forward rate per second at 200, 300 and 400 °C": {"ωB97M-V": [1.0, 4.1, 6.0], "PBE0-D3(BJ)": [1.0, 4.1, 6.0], "r²SCAN-D4": [0.5, 3.6, 5.8], "ωB97M(2)": [-0.6, 2.1, 4.5], "CCSD(T)": [-0.4, 2.2, 4.4]}}, "SiH2I2": {"fastest_at_400_°C": "SiH2I2 → SiHI + HI", "log10 of the calculated channels' forward rate per second at 200, 300 and 400 °C": {"ωB97M-V": [-13.2, -8.7, -5.7], "PBE0-D3(BJ)": [-14.2, -9.5, -6.2], "r²SCAN-D4": [-14.1, -9.3, -6.1], "ωB97M(2)": [-13.8, -9.3, -6.1], "CCSD(T)": [-13.5, -9.0, -5.8]}}}}, "simulated_growth": {"about": "Simulated every 25 °C. Growth is the metal's atoms a nm² in the last cycle, and counts from 0.15. It's unlimited, as in chemical vapour deposition, if it's over 30 or if a dose of the precursor by itself still deposits over a quarter as much after 200 to 1,900 s of it, on the shared steps, which lack any traps or routes that this cycle's add. That deposit may then still be changing, by tenfold or more. What one reactant deposits otherwise is named at about that share, and etching is a net loss of the metal. Such rates assume an endless supply of gas. Self-limited growth needn't be saturated, since the cycle may clear the residues that stop a reactant by itself. A window is where growth is self-limited, the metal's share of the deposit is within 9 at.% of the film's, the precursor doesn't go on depositing with its residues, and no foreign solid is named. One is named only if it's favoured at the end of every dose (in unlimited growth, of the precursor's), among the elements and the incomplete set of compounds, nearly all binary, that were calculated. The face also has to hold over one atom a nm² of each of its foreign elements, even if only in whole ligands, so a solid may be favoured within a window too. Of several, the one that gains most for each of its atoms is named, though another may be more stable. All four functionals put every checked deposition from a halide, a carbonyl or RuO4 too far uphill, by about half of its enthalpy's mean size, so a lack of growth, or etching, may be false even where they agree.", "doubt": "The precursor's carbon has no sink in the model's main runs, so any that stays shuts the face, and limits the growth by assumption. A lack of deposition by the precursor alone, or a window's upper end, is therefore no sign that it's stable. In the other limit, if its carbon can also become graphite with no barrier, which may be too easy, the precursor alone first goes on depositing at 500 °C in rev-vdW-DF2. Only bare C atoms and chains become graphite, so any other fragments can jam the face, and delay that by over 100 K. ", "rev-vdW-DF2": {"outcomes": {"50 to 650 °C": "no growth of TiSi2, with solid C favoured"}, "°C": [100, 150, 200, 250, 300, 350, 400], "Ti in a cycle": [0, 0, 0, 0, 0, 0, 0], "Si in a cycle": [0, 0, 0, -0.0058, 0, 0, 0], "Ti from the precursor alone, with no sink for its carbon": [0, 0, 0, 0, 0, 0, 0], "Ti from the precursor alone, if its residues can form solids, and its carbon graphite, with no barrier": [0, 0, 0, 0, 0, 0, 0], "C left in broken ligands by its first dose": [8.0, 7.7, 7.4, 7.1, 6.7, 5.4, 5.5], "at_400_°C_where_the_cycles_give_no_growth": {"left_on_each_nm2": {"Si*": 13, "C*": 2.0, "CHCC*": 1.4, "Ti(cyclo[CCHCHCHCH])*": 0.49}, "most_limiting_step": "None was confirmed. Making Ti(cyclo[CCHCHCHCH])* → Ti* + cyclo[CCHCHCHCH]* ten times faster both ways raises the growth a few cycles later from 0.0016 to 0.012, the most of 2 tried that pile up no residue, but that gain fades. Over the last 20 of 200 more cycles the mean growth is 0.00052 with that haste, and 0.0011 without. No other step was followed so long."}}, "r²SCAN+rVV10": {"outcomes": {"50 to 75 °C": "no growth of TiSi2, with solid SiC favoured", "100 to 250 °C": "no growth of TiSi2, with solid C favoured", "275 to 375 °C": "no growth of TiSi2, with solid SiC favoured", "400 to 575 °C": "no growth of TiSi2, with solid C favoured", "600 to 650 °C": "no growth of TiSi2, with solid SiC favoured"}, "°C": [100, 150, 200, 250, 300, 350, 400], "Ti in a cycle": [0, 0, 0, 0, 0, 0, 0], "Si in a cycle": [0, 0, 0, 0, 0, 0, 0], "Ti from the precursor alone, with no sink for its carbon": [0, 0, 0, 0, 0, 0, 0], "Ti from the precursor alone, if its residues can form solids, and its carbon graphite, with no barrier": [0, 0, 0, 0, 0, 0, 0], "C left in broken ligands by its first dose": [8.5, 8.1, 7.7, 7.4, 6.9, 5.8, 5.3], "at_400_°C_where_the_cycles_give_no_growth": {"left_on_each_nm2": {"Si*": 14, "C*": 1.8, "CHCC*": 1.2, "Ti(cyclo[CCHCHCHCH])*": 0.71}, "most_limiting_step": "The face is still slowly filling with C, of which the doses remove less than they bring."}}, "optB88-vdW": {"outcomes": {"50 to 75 °C": "no growth of TiSi2, with solid SiC favoured", "100 to 650 °C": "no growth of TiSi2, with solid C favoured"}, "°C": [100, 150, 200, 250, 300, 350, 400], "Ti in a cycle": [0, 0, 0, 0, 0, 0, 0], "Si in a cycle": [0, 0, 0, 0, 0, 0, 0], "Ti from the precursor alone, with no sink for its carbon": [0, 0, 0, 0, 0, 0, 0], "Ti from the precursor alone, if its residues can form solids, and its carbon graphite, with no barrier": [0, 0, 0, 0, 0, 0, 0.0095], "C left in broken ligands by its first dose": [8.3, 8.1, 7.8, 7.2, 6.2, 4.9, 4.7], "at_400_°C_where_the_cycles_give_no_growth": {"left_on_each_nm2": {"Si*": 13, "C*": 2.2, "CHCC*": 1.7, "Ti(cyclo[CCHCHCHCH])*": 0.2}, "most_limiting_step": "The face is still slowly filling with C, of which the doses remove less than they bring."}}, "RPBE": {"outcomes": {"50 to 650 °C": "no growth of TiSi2"}, "°C": [100, 150, 200, 250, 300, 350, 400], "Ti in a cycle": [0, 0, 0, 0, 0, 0, 0], "Si in a cycle": [0, 0, 0, 0, 0, 0, 0], "Ti from the precursor alone, with no sink for its carbon": [0, 0, 0, 0, 0, 0, 0], "Ti from the precursor alone, if its residues can form solids, and its carbon graphite, with no barrier": [0, 0, 0, 0, 0, 0, 0], "C left in broken ligands by its first dose": [0, 0, 0, 0, 0, 0, 0], "at_400_°C_where_the_cycles_give_no_growth": {"left_on_each_nm2": {"Si*": 3.8}, "most_limiting_step": "None was confirmed. Making Ti(Cp)* → Ti* + (Cp)* ten times faster both ways raises the growth a few cycles later from 9.3e-08 to 3.7e-07, the most of 32 tried that pile up no residue, but that gain fades. Over the last 20 of 200 more cycles the mean growth is 9.7e-08 with that haste, and 9.7e-08 without. No other step was followed so long."}}, "rev-vdW-DF2, if every adsorbate crowds every other": {"50 to 75 °C": "no growth of TiSi2, with solid SiC favoured", "100 to 500 °C": "no growth of TiSi2, with solid C favoured", "525 to 650 °C": "no growth of TiSi2"}, "rev-vdW-DF2, if a metal atom can join or leave the film with one halogen, as at a kink": {"50 to 650 °C": "no growth of TiSi2, with solid C favoured"}}, "one_simulated_cycle": {"about": "Cycle 100 of rev-vdW-DF2's simulation at 400 °C, on each nm². Only the largest amounts are given.", "doses": [{"dose": "Ti(CH3)2Cp2", "gases_given_off_less_taken_up": {"H2(g)": 0.014, "SiI2(g)": 0.0097}, "left_after_its_purge": {"Si*": 13, "C*": 2.0, "CHCC*": 1.3, "Ti(cyclo[CCHCHCHCH])*": 0.49, "C2*": 0.22}, "change_in_solids": {}}, {"dose": "SiH2I2", "gases_given_off_less_taken_up": {"SiH2I2(g)": -0.16, "H2(g)": 0.15, "SiI2(g)": 0.15}, "left_after_its_purge": {"Si*": 13, "C*": 2.0, "CHCC*": 1.4, "Ti(cyclo[CCHCHCHCH])*": 0.49, "C2*": 0.19}, "change_in_solids": {}}], "atoms_still_piling_up_in_each_cycle": {"C": 0.0088}}, "simulated_window_up_to_400_°C": {"rev-vdW-DF2": "none", "r²SCAN+rVV10": "none", "optB88-vdW": "none", "RPBE": "none", "agreement": "No functional has one.", "rev-vdW-DF2, if every adsorbate crowds every other": "none", "rev-vdW-DF2, if a metal atom can join or leave the film with one halogen, as at a kink": "none"}}